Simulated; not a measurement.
{"formula": "LaMnIrGe2", "space_group": "I-4m2", "property": "surface energy and work function", "of": {"face": "(1 0 3)", "terminations": ["half a plane of Mn, with Ir at 1.38 Å beneath it as cut", "half a plane of Mn, with Ge at 0.30 Å beneath it as cut"]}, "method": {"name": "r²SCAN on a slab", "program": "dft", "known_error": "In our r²SCAN tests on four faces of Fe and Ni, work functions were 0.25 to 1.0 eV too low, and Fe's mean surface energy matched measurement; other magnets' are untested."}, "notes": ["The slab was started in the crystal's magnetic order, and no other was tried at the face.", "The surface stress is rough: in our test on one face of a metal, it went from 0.8 to 1.9 N/m with the mesh and the thickness.", "The moments are sizes, for each element's outermost atoms, however deep those lie. Each is within a sphere whose radius is about 0.4 of its atom's shortest bond, so a change in that bond at the face changes the value by that alone.", "The cut leaves half of one plane on each side, and a face that ends in a whole plane can have very different values.", "The slab's two sides differ, so its energy and stress are their means, and any pair of numbers is in the order of the terminations.", "The slab is bare and stoichiometric. A learned potential (PET-OMat) chose its cut and starting positions, from which r²SCAN relaxed it, with its middle held. A reconstruction may have been missed, and no other thickness was tried.", "The values leave out spin–orbit coupling.", "The remaining notes are on the crystal's structure and ground state.", "r²SCAN can give a metal moments that are too large, or that the real one lacks, and can choose the wrong order."], "caution": "Some of these results are doubtful; see the notes after them.", "structure": {"cell": {"a": 4.147, "c": 10.955}, "sites": [["La", "2a", 0, 0, 0], ["Mn", "2c", 0, 0.5, 0.25], ["Ir", "2d", 0, 0.5, 0.75], ["Ge", "4e", 0, 0, 0.3793]], "relaxed_in": "r²SCAN", "starting_structure": "a calculated one from the Alexandria database", "slab": {"atoms": 40, "thickness_A": 11.0, "surface_cell": {"a": 8.3, "b": 8.54, "gamma": 104.1}}}, "values": {"mean_surface_energy_J_per_m2": 1.17, "work_function_eV": [3.54, 3.56], "mean_tensile_surface_stress_averaged_over_directions_N_per_m": 0.8, "outer_atoms_move_out_from_slab_middle_A": [{"Mn": -0.45}, {"Mn": -0.33}], "moment_within_spheres_of_topmost_atoms_μB": [{"Mn": 3.99}, {"Mn": 3.83}], "their_moment_within_spheres_in_the_crystal_μB": [{"Mn": 3.57}, {"Mn": 3.57}]}, "ground_state": {"method": "r²SCAN", "program": "dft", "energy_above_hull_meV_per_atom": 0, "magnetic_order": "antiferromagnetic"}, "notes_on_the_results": {"notes": ["Relaxing forms new Mn–Mn bonds of 2.44 Å.", "It moves Mn atoms by up to 2.7 Å, so the values are of a face that has rearranged, and may no longer end as it was cut.", "The cut breaks 11.6 La–Ge (3.21 to 3.22 Å), 8.7 La–Ir (3.42 to 3.45 Å), 8.7 La–Mn (3.43 to 3.44 Å), 5.8 Mn–Ge (2.51 to 2.52 Å), 5.8 Mn–Ir (2.93 Å), 2.9 Ge–Ge (2.64 Å) and 2.9 Ir–Ge (2.51 Å) bonds per nm², for the two new faces together.", "Another cut of this face gives 1.14 J/m², as the mean of its two sides.", "The remaining notes are on the crystal's structure and ground state.", "In its magnetic order, a distortion shifts atoms by up to 0.01 Å, which is averaged out in the structure that is given."]}, "run_times": {"this_property": ["The learned potential PET-OMat, first guess at the structure, which DFT may not use (10 atoms): 9 s on 4 vCPUs (AMD EPYC).", "The learned potential PET-OMat, screening and relaxations of candidate slabs, 3 runs (at most 96 atoms): from 51 s (1 face) to 3.1 min (13 faces) on 16 vCPUs (AMD EPYC), summing to 4.8 min.", "r²SCAN relaxation in a fixed cell, 5 runs (spin-polarised, cell with vacuum): from 43 s (20 atoms, 45 k-points, 4 steps) to 6.4 min (40 atoms, 25 k-points, 7 steps) on 16 vCPUs, summing to 14 min.", "r²SCAN single point, 10 runs (spin-polarised): from 51 s (20 atoms, 98 k-points, cell with vacuum) to 5.3 min (20 atoms, 588 k-points) on 16 vCPUs, summing to 30 min.", "Together these used 13 vCPU-hours.", "These runs were for 5 cuts of its faces together."]}}